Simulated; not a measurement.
{"formula": "Sc12Cu5In", "space_group": "Immm", "property": "relaxed structure and formation energy", "method": {"name": "r²SCAN", "program": "dft", "known_error": "On alloys and other crystals with few anions or none in our tests, it missed measured formation enthalpies by 0.05 eV per atom and volumes by 1.5% on average. Its competing phases and elements may have used any of our builds. Put on one zero, their energies agreed within 0.13 meV per atom in nine of ten, but about one magnetic run in fifty ended in another state."}, "notes": ["A learned potential took the relaxation's first steps, and DFT finished it. No distortion of lower symmetry was looked for, except any that an order of spins or orbitals brings, so the crystal may be unstable against one.", "The hull is built from a list of measured and predicted phases of these elements, in the same method. Most of those were relaxed by a learned potential and then loosely by DFT, which in a few left the potential's cell as it was.", "In our tests the cohesive energies of 22 transition metals missed by 0.4 eV per atom on average, and a compound carries its elements' errors in proportion.", "The states at the Fermi level are averaged over about 0.1 eV.", "A label such as Sc1 counts that element's sites, in the structure's order.", "The formation energy is relative to hcp Sc (ferromagnetic in r²SCAN, unlike the real metal; the moments lower that metal by about 40 meV per Sc atom), fcc Cu and tetragonal In.", "Our list of phases has no other structure of this formula, so none was compared."], "values": {"formation_energy_eV_per_atom": -0.225, "energy_above_hull_meV_per_atom": 27, "cohesive_energy_eV_per_atom": 4.12, "band_gap_eV": 0.0, "states_at_fermi_level_per_eV_per_atom": 0.71, "unenhanced_sommerfeld_coefficient_mJ_per_K2_per_mol_of_atoms": 1.67, "density_g_per_cm3": 4.36, "volume_Å3_per_atom": 20.57, "magnetic_order": "none", "dimensions_of_bonding": 3, "is_polar": false, "nearest_neighbours_Å": {"Cu–Cu": 2.4, "Sc–Cu": 2.55, "Sc–In": 3.1}, "neighbours": {"Sc1": "3 Cu (1 at 2.58 and 2 at 2.79 Å), 1 In at 3.10 Å and 9 Sc at 3.27 to 3.40 Å", "Sc2": "3 Cu (1 at 2.55, 1 at 2.75 and 1 at 3.00 Å), 1 In at 3.12 Å and 9 Sc at 3.27 to 3.53 Å", "Sc3": "4 Cu (2 at 2.80, 1 at 2.99 and 1 at 3.00 Å), 9 Sc at 3.24 to 3.40 Å and 1 In at 3.42 Å", "Cu1": "8 Sc (4 at 2.75 and 4 at 3.00 Å)", "Cu2 and Cu3": "1 Cu at 2.40 to 2.44 Å and 8 Sc at 2.55 to 3.00 Å", "In": "12 Sc (4 at 3.10, 4 at 3.12 and 4 at 3.42 Å) [icosahedron]"}, "lowest_mixture_of_other_formulas": [{"formula": "Sc2Cu", "space_group": "Pnma", "share_of_atoms": 0.667, "formation_energy_eV_per_atom": -0.205, "structure_is_by_analogy": true}, {"formula": "Sc3In", "space_group": "P6_3/mmc", "share_of_atoms": 0.222, "formation_energy_eV_per_atom": -0.382, "structure_is_from": "the Materials Project"}, {"formula": "ScCu", "space_group": "Pm-3m", "share_of_atoms": 0.111, "formation_energy_eV_per_atom": -0.27, "structure_is_from": "the Materials Project"}], "energy_above_that_mixture_meV_per_atom": 27}, "structure": {"cell": {"a": 8.877, "b": 8.93, "c": 9.34}, "sites": [["Sc", "8l", 0, 0.2917, 0.3201], ["Sc", "8m", 0.1991, 0, 0.2253], ["Sc", "8n", 0.1825, 0.2825, 0], ["Cu", "2a", 0, 0, 0], ["Cu", "4e", 0.3623, 0, 0], ["Cu", "4j", 0.5, 0, 0.3716], ["In", "2c", 0.5, 0.5, 0]], "relaxed_in": "r²SCAN", "before_relaxation": {"source": "a calculated one from the Alexandria database", "space_group": "Immm", "cell": {"a": 8.865, "b": 8.98, "c": 9.387}, "sites": [["Sc", "8l", 0, 0.2899, 0.3194], ["Sc", "8m", 0.1991, 0, 0.2292], ["Sc", "8n", 0.1824, 0.2781, 0], ["Cu", "2a", 0, 0, 0], ["Cu", "4e", 0.3604, 0, 0], ["Cu", "4j", 0.5, 0, 0.372], ["In", "2c", 0.5, 0.5, 0]]}}, "notes_on_the_results": {"notes": ["The relaxed crystal is itself among the listed phases, one from Alexandria.", "No lower state came from starting with parallel or opposed spins."]}, "run_times": {"relaxation_and_ground_state": ["The learned potential PET-MAD, first guess at the structure, which DFT may not use (18 atoms): 9 s on 4 vCPUs (Intel Xeon).", "r²SCAN single point, 3 runs (18 atoms): from 18 s (5×5×5 k-mesh, light settings) to 39 s (3×3×3 k-mesh, spin-polarised) on 4 vCPUs (AMD EPYC), summing to 84 s.", "r²SCAN single point, 9 runs: from 18 s (18 atoms, 256 k-points) to 57 s (36 atoms, 72 k-points, spin-polarised, light settings) on 16 vCPUs (AMD EPYC), summing to 4.5 min.", "r²SCAN relaxation (18 atoms, 108 k-points, 5 steps): 20 s on 16 vCPUs (AMD EPYC).", "r²SCAN single point with band energies (18 atoms, 5×5×5 k-mesh, bands at 102 k-points): 24 s on 16 vCPUs (AMD EPYC).", "Together these used 91 vCPU-minutes."]}}